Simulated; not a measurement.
{"formula": "PtSiSb", "space_group": "Pbca", "property": "Seebeck coefficient against doping and temperature", "of": {"carriers": "holes"}, "method": {"name": "Boltzmann equation at a constant relaxation time, on HSE06's bands with spin–orbit coupling, as our own script fitted them to its levels and r²SCAN's", "program": "The DFT code and BoltzTraP2 26.3.1", "known_error": "In our tests on 16 doped crystals with gaps under 1 eV in r²SCAN, it missed 66 measured coefficients by 20 μV/K in the median, and nine in ten by under 70. Our checks add no k-points between the lines that a note describes, so a value can occasionally be off by several times what they show, above all where many bands cross near an edge, as in a supercell."}, "notes": ["In an intermetallic compound of a transition metal, HSE06 can make the gap far too wide.", "The undoped values hang on the gap, and the coefficient above all on the assumption that electrons and holes have the same relaxation time. At 300 K they hold only for a perfect crystal, since a real one's defects can outnumber so few carriers.", "Each mass is that of one parabolic band with as many holes and the same conductivity or Seebeck coefficient. Those are of the holes alone, and count the undoped crystal's own among them.", "The values without an axis are for grains of all orientations side by side.", "While one sign of carrier conducts, the coefficient depends on how the relaxation time changes with energy, and not on its length. The second set of values has scattering in proportion to the density of states, which in doped crystals missed measurements by more, nearly always falling short, and sometimes had the wrong sign.", "Doping only moves the Fermi level in the static crystal's bands, which is crude at 10²¹ per cm³. Phonon drag and polarons are left out, and whether the crystal can be so doped or so heated isn't calculated."], "caution": "Some of these results are doubtful; see the notes after them.", "structure": {"cell": {"a": 6.358, "b": 6.375, "c": 11.552}, "sites": [["Pt", "8c", 0.0114, 0.1188, 0.1064], ["Si", "8c", 0.1449, 0.7344, 0.5739], ["Sb", "8c", 0.1161, 0.0066, 0.3271]], "relaxed_in": "r²SCAN", "starting_structure": "a measured one from the Crystallography Open Database"}, "values": {"net_doping_per_cm3": [1e+18, 1e+19, 1e+20, 1e+21], "seebeck_coefficient_microvolt_per_K": {"300 K": [487, 296, 145, 44], "600 K": [310, 404, 233, 80], "900 K": [148, 246, 277, 111]}, "seebeck_coefficient_with_scattering_by_density_of_states_microvolt_per_K": {"300 K": [389, null, 60, 19], "600 K": [178, 297, 140, 36], "900 K": [null, 100, 187, 57]}, "seebeck_coefficient_by_axis_microvolt_per_K": {"a": {"300 K": [524, 333, 169, 38], "600 K": [228, 416, 247, 74], "900 K": [92, 205, 280, 108]}, "b": {"300 K": [473, 282, 132, 42], "600 K": [313, 389, 220, 76], "900 K": [136, 234, 266, 105]}, "c": {"300 K": [null, null, 133, 55], "600 K": [431, 406, 232, 93], "900 K": [263, 325, 286, 122]}}, "conductivity_over_relaxation_time_1e18_per_ohm_m_s": {"300 K": [0.11, 1.1, 9.4, 66], "600 K": [0.23, 0.88, 8.0, 59], "900 K": [1.3, 1.6, 6.9, 53]}, "conductivity_over_relaxation_time_by_axis_1e18_per_ohm_m_s": {"a": {"300 K": [0.088, 0.89, 9.6, 81], "600 K": [0.28, 0.93, 8.9, 70], "900 K": [1.7, 1.9, 7.8, 61]}, "b": {"300 K": [0.13, 1.3, 10, 60], "600 K": [0.25, 0.94, 8.3, 55], "900 K": [1.3, 1.6, 6.8, 49]}, "c": {"300 K": [null, null, 8.2, 56], "600 K": [0.18, 0.76, 6.9, 53], "900 K": [0.95, 1.2, 6.0, 48]}}, "undoped_seebeck_coefficient_microvolt_per_K": {"300 K": 357, "600 K": 199, "900 K": 134}, "undoped_seebeck_coefficient_with_scattering_by_density_of_states_microvolt_per_K": {"300 K": null, "600 K": null, "900 K": null}, "undoped_seebeck_coefficient_by_axis_microvolt_per_K": {"a": {"300 K": 68, "600 K": 92, "900 K": 78}, "b": {"300 K": 436, "600 K": 209, "900 K": 123}, "c": {"300 K": null, "600 K": 377, "900 K": 252}}, "undoped_conductivity_over_relaxation_time_1e18_per_ohm_m_s": {"300 K": 0.0015, "600 K": 0.2, "900 K": 1.3}, "undoped_conductivity_over_relaxation_time_by_axis_1e18_per_ohm_m_s": {"a": {"300 K": 0.0017, "600 K": 0.26, "900 K": 1.7}, "b": {"300 K": 0.0018, "600 K": 0.21, "900 K": 1.3}, "c": {"300 K": null, "600 K": 0.14, "900 K": 0.93}}, "undoped_carriers_of_each_sign_per_cm3": {"300 K": 9900000000000000.0, "600 K": 1.6e+18, "900 K": 1.2e+19}, "fermi_level_below_the_valence_band_top_eV": {"300 K": [-0.07, -0.01, 0.07, 0.24], "600 K": [-0.18, -0.1, 0.03, 0.22], "900 K": [-0.21, -0.18, -0.04, 0.2]}, "conductivity_mass_in_electron_masses": {"300 K": [0.26, 0.26, 0.3, 0.43], "600 K": [0.33, 0.33, 0.35, 0.48], "900 K": [0.4, 0.4, 0.42, 0.54]}, "seebeck_mass_in_electron_masses": {"300 K": [0.95, 0.99, 1.2, 1.5], "600 K": [1.3, 1.3, 1.4, 1.4], "900 K": [1.4, 1.4, 1.4, 1.4]}, "highest_power_factor_over_relaxation_time_1e10_W_per_m_K2_s": {"300 K": 22, "600 K": 54, "900 K": 76}, "doping_at_that_power_factor_per_cm3": {"300 K": 3e+20, "600 K": 3e+20, "900 K": 4e+20}, "seebeck_coefficient_at_that_power_factor_microvolt_per_K": {"300 K": 99, "600 K": 150, "900 K": 168}, "with_a_coefficient_of_at_least_100_microvolt_per_K": {"highest_power_factor_over_relaxation_time_1e10_W_per_m_K2_s": {"300 K": 22}, "doping_at_that_power_factor_per_cm3": {"300 K": 3e+20}, "seebeck_coefficient_at_that_power_factor_microvolt_per_K": {"300 K": 101}}, "gap_of_these_bands_eV": 0.4}, "ground_state": {"method": "r²SCAN", "program": "dft", "energy_above_hull_meV_per_atom": 0, "magnetic_order": "none"}, "notes_on_the_results": {"notes": ["The bands are r²SCAN's, corrected by a fit to HSE06's own levels at 35 k-points. Near the edges the fit misses a point that is left out of it by about 4 meV, on average.", "The bands have a gap of 0.40 eV, against a gap of 0.23 eV in r²SCAN with spin–orbit coupling. HSE06 was made self-consistent on a thin k-mesh, which can widen a narrow gap by about 0.05 eV.", "Within 0.3 eV of their top, the valence bands have maxima at a point near k = (0, 0.2, 0.19) (4 valleys), at a point near k = (0.38, 0.37, 0) (4 valleys, 0.05 eV lower), at a point near k = (0.47, 0.05, 0) (one valley, 0.19 eV lower) and at the zone-boundary point k = (0.5, 0, 0) (one valley, 0.20 eV lower). Here k is in the reciprocal axes of the conventional cell. Valleys with a barrier of under 15 meV between them count as one. Where two bands cross, the interpolation can make the crossing look like a valley.", "The sums count the calculated bands' states within 1.2 eV of the band edges, with BoltzTraP2's limit on the Fermi function's argument (fd._FD_XMAX) set to 60. For the second set, our script finds the mean squared velocity at each energy in bins of 0.005 meV, on up to eight randomly shifted k-meshes.", "BoltzTraP2 interpolated the bands from 708 k-points that symmetry leaves distinct, and misses further points near the edges by about 3 meV. The crystal's lattice planes lie up to 11.6 Å apart, so each k-point near a band edge was put on a line of 12 across the zone, at right angles to those planes. As a check, the sums were repeated with lines of half as many, and with a Fourier series that is smoother from one line to the next, each time with other random shifts. That changes the given tables of Seebeck coefficients and conductivities by 5% or less, with a coefficient's size taken as at least 86 μV/K and at most 500. Any that it changes by over 5%, or doesn't give, is null, as is an axis's coefficient wherever its conductivity is. So is any mass or power factor that rests on one, or itself changes by over 10%, or whose best doping isn't settled.", "The undoped crystal's own electrons and holes change the coefficient by 10 μV/K or more up to 10¹⁹ per cm³ at 600 K and up to 10¹⁹ at 900 K, and the second set's often at heavier doping and lower temperature too. Those values hang on the gap, and on giving electrons and holes the same relaxation time.", "The highest power factor is sought among the dopings of 10¹⁷ to 10²¹ per cm³ that give the coefficient the carriers' own sign, and leave the Fermi level within 0.5 eV of the gap. At 300 K its coefficient is under 100 μV/K in size, so the carriers' own conduction of heat would leave a poor thermoelectric.", "The remaining notes are on the crystal's structure and ground state.", "The ground state's band edges weren't searched for again with spin–orbit coupling, so its gap with that may be too wide.", "Without spin–orbit coupling, a narrow gap in r²SCAN of a compound of Sb, Te, Hg or Tl can be too wide as well as too narrow."]}, "run_times": {"this_property": ["r²SCAN+SOC single point with band energies, 13 runs (24 atoms, 48 k-points): from 28 s (bands at 8 k-points) to 91 s (bands at 51 k-points) on 16 vCPUs (AMD EPYC), summing to 14 min.", "Gaussian-process model of a hybrid's correction to the bands, 3 runs: 2 s each on 4 vCPUs (AMD EPYC), summing to 6 s.", "HSE06+SOC single point with band energies, 5 runs (24 atoms, 8 k-points, bands at 6 k-points, light settings): 1.7 to 1.9 min each on 32 vCPUs (AMD EPYC), summing to 9.3 min.", "r²SCAN+SOC single point with band energies, 7 runs (24 atoms, 48 k-points): from 64 s to 2.2 min (both of those: bands at 46 k-points) on 16 vCPUs (Intel Xeon), summing to 10 min.", "BoltzTraP2, band interpolation and Boltzmann transport, 3 runs (24 atoms, 13 bands): from 14 s (708 irreducible k-points) to 22 s (634 irreducible k-points) on 4 vCPUs (AMD EPYC), summing to 56 s.", "BoltzTraP2, band interpolation and search for valleys (24 atoms, 13 bands, 389 irreducible k-points): 7 s on 4 vCPUs (AMD EPYC).", "Together these used 11 vCPU-hours."]}}